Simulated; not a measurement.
{"step": "AlHCl2* → AlHCl* + Cl*", "face": "Al₃Ta(110)", "about": "Part of a network of reactions for the thermal atomic layer deposition of Al3Ta on itself. The slab was cut from the crystal at rev-vdW-DF2's lattice (a = 3.846, c = 8.550 Å), and is 8.1 Å thick, with its lowest 57% of atoms held and Al outermost. In rev-vdW-DF2 it had the lowest surface energy of 23 endings of 9 low-index faces that aren't polar, each in its smallest cell, at chemical potentials midway between those of the film's equilibria with its two neighbouring solids. In rev-vdW-DF2's tests of this slab with Cl, CO and an adatom, a finer k-mesh than the energies' moved an energy of adsorption by up to 0.01 eV (0.7%), a wider cell (where the site was the same) by 0.01 eV (0.6%), and more held layers by 0.04 eV (2.3%), where the percentages are of those energies' mean size.", "method": "Plane-wave PAW DFT in our DFT code. rev-vdW-DF2 made the structures and vibrations, from starts that learned potentials proposed, and r²SCAN+rVV10, optB88-vdW and RPBE are single points on those structures. optB88-vdW is close kin to rev-vdW-DF2, so their agreement shows little, and RPBE has no dispersion, so it binds large fragments too weakly. A star marks what is adsorbed. Each fragment is alone in its cell on a clean face, where a film that grows is crowded and rough. Energies are electronic, with no zero-point energy unless they say so. The slab is Al66Ta18, with its lowest 48 atoms held, in a cell of 1.40 nm² by 25 Å, with a dipole correction. Its k-mesh is 2×2 shifted for structures and 3×3 for energies, which are extrapolated from a Gaussian smearing of 0.2 eV. Each energy had a search for lower electronic states. rev-vdW-DF2's also tested for a magnet, and the other methods have spin only where it found one. Wavenumbers are with the slab held still, so by the reduced mass the stretch of a bond to one of its atoms is too low, by up to about half where that atom is much the lighter. Reactants and products are each at their lowest found, and apart, from runs that aren't among those timed here. Free molecules and solids were relaxed in rev-vdW-DF2 too, in cells and meshes of their own, and each method has one cutoff for them and the slab. Atoms count as bonded within 1.22 times the sum of their covalent radii plus 0.1 Å, and hollows of different stacking aren't told apart.", "search": "The learned potential PET-MAD began 18 scans and 40 guesses with the bonds half made, and refined the lowest, which it also tried at 24 other places. Another learned potential climbed from 32 copies of the lowest tops. DFT tried 3 of the lowest paths, and a lower one may exist. Moves between sites and conformers are taken to be faster than the step. One calculator jumped between all these structures, which is the likely cause of any warning on its trajectory's energy.", "known_errors": ["Against 15 barriers of small molecules on Ru, Rh, Ir and NiAl, derived from measurements (three are those of functionals that match molecular beams, one of them RPBE), the mean absolute error was 0.41 eV (46% of the mean size) in rev-vdW-DF2, 0.50 (55%) in r²SCAN+rVV10, 0.35 (39%) in optB88-vdW and 0.16 (18%) in RPBE. On average rev-vdW-DF2 put the 7 from the gas 0.56 eV (77%) too low, the 5 splittings on the surface 0.29 eV (31%) too low and the 3 recombinations 0.28 eV (22%) too high. In rev-vdW-DF2, 29 differences between them of over 0.2 eV (0.87 on average) were 58% off, and 86% had the right sign. So rev-vdW-DF2 missed our pass mark (0.2 eV and 25%, with differences under 50% off and 85% right in sign). RPBE met it. Trends between faces are barely tested. No measured case had a halogen, a precursor or a large ligand, or was on Mo or a silicide.", "In all 26 whole reactions that were checked against tabulated enthalpies (of metal halides, carbonyls and RuO₄), all four methods put the way from the gaseous precursor to the film too far uphill, by a mean 1.6 to 1.9 eV a molecule (47% to 57% of the mean size). Their spread doesn't show this error, and how it's shared among the steps is unknown.", "A random 162 steps were searched again on PET-MAD alone, about three times as hard and from another seed. In rev-vdW-DF2 its top was over 0.1 eV lower (about 14% of a typical barrier) in 24, and that much higher in 11. Only 10 of the lower ones were converged saddles that lead to the products, and those were at most 0.5 eV lower.", "As a test of the program alone, VASP made r²SCAN+rVV10 single points on the same structures for 1099 steps of smaller fragments without spin. Its barriers differed from our DFT code's by a mean 0.004 eV (0.6% of their mean size), and by at most 0.03."], "outcome": "The top is a saddle that was converged on DFT's forces, with a negative curvature along its mode. DFT relaxations from its two sides gave the structures before and after it. Those could stop at 0.05 eV/Å, so either may be a shelf and no true minimum.", "top_above_the_reactants_eV": {"rev-vdW-DF2": 0.55, "r²SCAN+rVV10": 0.6, "optB88-vdW": 0.55, "RPBE": 0.5, "range": "0.10 eV, 18% of their mean size (0.05 eV without RPBE)"}, "top_above_the_free_molecule_eV": {"rev-vdW-DF2": -1.63, "r²SCAN+rVV10": -1.78, "optB88-vdW": -1.59, "RPBE": -1.0, "range": "0.78 eV, 52% of their mean size (0.19 eV without RPBE)", "signs": "agree"}, "reaction_energy_eV": {"rev-vdW-DF2": 0.58, "r²SCAN+rVV10": 0.65, "optB88-vdW": 0.57, "RPBE": 0.47, "range": "0.18 eV, 32% of their mean size (0.08 eV without RPBE)", "signs": "agree"}, "rates": {"about": "By transition-state theory, at kT/h over the highest in free energy of the top and the two sides, with no tunnelling, diffusion or count of equivalent paths. Where two fragments meet, a constant is per site, and is to be multiplied by both coverages. The adsorbate's atoms vibrate harmonically on a rigid slab, with imaginary modes and those under 50 cm⁻¹ raised to that, which understates the entropy of what is loosely bound.", "°C": [200, 300, 400], "forward": {"rev-vdW-DF2_zero_point_change_to_the_top_eV": -0.02, "rev-vdW-DF2_prefactor_over_the_top_at_300_°C_per_s": "5.5e+12", "log10_rate_constant_per_s": {"rev-vdW-DF2": [7.1, 8.1, 8.8], "r²SCAN+rVV10": [6.5, 7.6, 8.4], "optB88-vdW": [7.1, 8.1, 8.8], "RPBE": [7.6, 8.6, 9.2], "range": [1.1, 1.0, 0.8], "range_without_RPBE": [0.6, 0.5, 0.4]}}, "backward": {"rev-vdW-DF2_zero_point_change_to_the_top_eV": 0.0, "rev-vdW-DF2_prefactor_over_the_top_at_300_°C_per_s": "2.0e+12", "log10_rate_constant_per_s": {"rev-vdW-DF2": [12.6, 12.6, 12.5], "r²SCAN+rVV10": [12.8, 12.7, 12.7], "optB88-vdW": [12.6, 12.6, 12.5], "RPBE": [12.0, 12.1, 12.1], "range": [0.8, 0.6, 0.6], "range_without_RPBE": [0.2, 0.1, 0.2]}}, "from_the_gas": {"about": "Of an ideal gas that is trapped at every collision, and then either leaves or takes this step, on 15 sites a nm².", "collisions_per_site_and_s_at_10_Pa": [8100.0, 7400.0, 6800.0], "log10_chance_per_collision": {"rev-vdW-DF2": [0.0, 0.0, 0.0], "r²SCAN+rVV10": [0.0, 0.0, 0.0], "optB88-vdW": [0.0, 0.0, 0.0], "RPBE": [0.0, 0.0, 0.0], "range": [0.0, 0.0, 0.0], "range_without_RPBE": [0.0, 0.0, 0.0]}}}, "in_rev-vdW-DF2": {"apart": {"AlHCl2*": "Al to 3 Al and 1 Ta; Cl to 1 Al (×2); H to 1 Al", "AlHCl*": "Al to 3 Al and 1 Ta; H to 1 Al", "Cl*": "Cl to 2 Al"}, "along_the_path": {"before": {"eV_against_the_top_on_the_structures_mesh": -0.55, "parting_Al1–Cl3_Å": 2.26, "bonded": "Al to 3 Al and 1 Ta; Cl to 1 Al (×2); H to 1 Al"}, "top": {"eV_against_the_top_on_the_structures_mesh": 0.0, "parting_Al1–Cl3_Å": 3.33, "bonded": "Al to 3 Al and 1 Ta; Cl to 2 Al; H to 1 Al"}, "after": {"eV_against_the_top_on_the_structures_mesh": -0.01, "parting_Al1–Cl3_Å": 3.55, "bonded": "Al to 3 Al and 1 Ta; Cl to 2 Al; H to 1 Al"}}, "at_the_top": {"bonds_to_the_slab_Å": {"Al1–Al(s)": [2.62, 2.93, 2.96], "Al1–Ta(s)": [2.62], "Cl3–Al(s)": [2.35, 2.62], "H4–Al(s)": [1.77]}, "own_bonds_Å": {"Al1–Cl2": 2.13, "Al1–H4": 1.79}, "bader_charge_e": -1.23, "bader_charges_e": {"Al1": 1.28, "Cl2": -0.81, "Cl3": -0.85, "H4": -0.85}, "work_function_eV": {"clean": 4.01, "with_it": 4.54}, "d_band_centre_of_the_bonded_atoms_when_clean_eV": 0.47, "largest_move_of_a_slab_atom_Å": 0.18, "wavenumbers_cm-1": "56i 40 58 78 133 172 223 238 490 520 1123 1274", "structure_Å": "Al1 0.00 0.00 1.35; Cl2 0.11 1.01 3.22; Cl3 2.80 -1.65 2.10; H4 -0.91 -1.47 1.79; Ta(s) 0.35 0.21 -1.24; Al(s) 1.72 -1.97 0.04; Al(s) -1.05 2.39 -0.04; Al(s) -1.09 -2.04 0.12; Al(s) 4.42 -1.94 0.06"}}, "notes": ["No barrier was sought between the gas and its adsorbed state.", "In r²SCAN+rVV10 the top lies below the reactants or the products, so the barrier is only the rise to the higher of those."], "run_times": ["a search for a fragment's poses with the learned potential PET-MAD (88 atoms): 530 s on 16 vCPUs (Intel Xeon).", "a search for a step's saddles with the learned potential PET-MAD (88 atoms): 274 s on 16 vCPUs (AMD EPYC).", "rev-vdW-DF2 search for a saddle and its ends in our DFT code, with the learned potential PET-MAD choosing the steps, 2 runs (88 atoms): 264 to 1,058 s each on 16 vCPUs (AMD EPYC, Intel Xeon).", "rev-vdW-DF2 relaxation of a slab in our DFT code (84 atoms): 35 s on 16 vCPUs (AMD EPYC).", "rev-vdW-DF2 single point on a slab in our DFT code, with a search for lower electronic states, 3 runs (84 to 88 atoms): 18 to 240 s each on 16 vCPUs (AMD EPYC).", "r²SCAN+rVV10 single point on a slab in our DFT code, with a search for lower electronic states, 2 runs (84 to 88 atoms): 126 to 164 s each on 16 vCPUs (AMD EPYC).", "optB88-vdW single point on a slab in our DFT code, with a search for lower electronic states, 2 runs (84 to 88 atoms): 29 to 55 s each on 16 vCPUs (AMD EPYC).", "RPBE single point on a slab in our DFT code, with a search for lower electronic states, 2 runs (84 to 88 atoms): 28 to 53 s each on 16 vCPUs (AMD EPYC, Intel Xeon).", "searches for saddles and their ends with a learned potential, and not DFT (88 atoms): 25 s on one shared H100.", "rev-vdW-DF2 force constants of an adsorbate by finite differences in our DFT code (88 atoms): 980 s on 16 vCPUs (Intel Xeon)."]}